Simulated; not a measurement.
{"formula": "RbNaI2", "space_group": "R-3m", "property": "orbital make-up of the electronic states", "method": {"name": "r²SCAN+rVV10, with Löwdin's projections of the states", "program": "our DFT code", "known_error": "In our tests on 61 crystals, our DFT code and VASP agreed within 0.05 eV on a centre and 1 point on a share nine times in ten, but another choice of orbitals often changes a share by 10 to 60% of itself, and typically moves a centre by 0.1 eV, or by 0.3 for an early metal's d and 0.7 for a metal's p."}, "notes": ["Our DFT code projects the states on free atoms' orbitals, made orthogonal by Löwdin's method, and our own script averages over energy, so counts and shares are approximate.", "A shell's centre is the mean energy of the middle 80% of its filled states, over all its element's atoms, and its marks are the means around their 10% and 90% points. Its count includes its share of the bonds, so a formally empty shell has one too.", "Energies are from the valence-band top, and states are counted down to −17 eV. A shell may have gaps between its marks, so its centre is a mean and needn't be a level. Weight in a distant band can pull a mark far out, and the centre too.", "The shares of the highest filled and the lowest empty state are means over any states that are degenerate with them. Those within 0.3 eV can differ, since a flatter band nearby can outweigh that state.", "These states are calculated without spin–orbit coupling, which would split I 5p and Rb 4p.", "The remaining notes are on the crystal's structure and ground state.", "The gap of a halide in r²SCAN+rVV10 is typically 25 to 35% too narrow, by our tests.", "With spin–orbit coupling a gap in r²SCAN+rVV10 is usually too narrow, so it needn't be nearer the real one than the gap without."], "caution": "Some of these results are doubtful; see the notes after them.", "structure": {"cell": {"a": 4.786, "c": 24.253}, "sites": [["Rb", "3a", 0, 0, 0], ["Na", "3b", 0, 0, 0.5], ["I", "6c", 0, 0, 0.2382]], "relaxed_in": "r²SCAN+rVV10", "starting_structure": "a calculated one from the Alexandria database"}, "values": {"filled_shells": {"Rb 4p": {"electrons_per_atom": 6.0, "centre_eV": -9.56, "lower_mark_eV": -9.8, "upper_mark_eV": -9.5}, "I 5p": {"electrons_per_atom": 5.7, "centre_eV": -0.7, "lower_mark_eV": -1.4, "upper_mark_eV": -0.2}}, "shares_within_0.3_eV_of_the_valence_band_top_percent": {"I 5p": 99, "the rest": 1}, "shares_within_0.3_eV_of_the_conduction_band_bottom_percent": {"I 5p": 3, "the rest": 97}, "shares_of_the_highest_filled_state_percent": {"I 5p": 99, "the rest": 1}, "shares_of_the_lowest_empty_state_percent": {"the rest": 100}}, "ground_state": {"method": "r²SCAN+rVV10", "program": "our DFT code", "energy_above_hull_meV_per_atom": 18, "magnetic_order": "none"}, "notes_on_the_results": {"notes": ["The highest energy at which Rb 4p holds most of the states is −9.32 eV, and the next band begins 7.55 eV above that.", "The rest of the states lies in shells that aren't named, such as most elements' outer s, or in no orbital, as between the atoms. At the conduction-band bottom it is so large that the named shells are a poor description. Most metals' empty p shells aren't projected on, so their neighbours' counts and shares take in part of that weight."]}, "run_times": {"this_property": ["Our DFT code, r²SCAN+rVV10 single point with density of states (4 atoms, 6×6×6 k-mesh, 14×14×14 k-mesh for the density of states): 8 s on 16 vCPUs (Intel Xeon)."]}}